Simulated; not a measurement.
{"formula": "SrBi2Sb", "space_group": "P4/mmm", "property": "electric field gradients and quadrupole couplings", "method": {"name": "r²SCAN+rVV10", "program": "dft", "known_error": "In our tests on 74 crystals, 83 quadrupole couplings of various elements lay typically 10% from the measured ones, and within 25% four times in five, though small ones can be far off."}, "notes": ["The gradients are for atoms at rest. Vzz is the tensor's principal value of largest size. A coupling is the size of eQVzz/h, for the isotope's tabulated quadrupole moment Q (Stone, IAEA, INDC(NDS)-0833, 2021, and for Bi arXiv:2503.19488). The gradients are calculated with harder PAW data than usual, which can change the gradients at elements other than Bi by about a tenth.", "Spin–orbit coupling is left out, which can move the gradients at and beside Bi and Sb. In our tests it moved some heavy elements' by next to nothing, and Bi's in Bi₂Se₃ by over half."], "caution": "Some of these results are doubtful; see the notes after them.", "values": {"sites": {"Sr": {"Vzz_1e21_V_per_m2": 1.42, "asymmetry": 0.0, "isotope": "87Sr", "quadrupole_coupling_size_MHz": 10.5, "highest_NQR_line_MHz": 1.74}, "Bi": {"Vzz_1e21_V_per_m2": 50.3, "asymmetry": 0.12, "Vzz_axis": "at right angles to c", "isotope": "209Bi", "quadrupole_coupling_size_MHz": 513, "highest_NQR_line_MHz": 85.4}, "Sb": {"Vzz_1e21_V_per_m2": 30.7, "asymmetry": 0.0, "isotope": "121Sb", "quadrupole_coupling_size_MHz": 403, "highest_NQR_line_MHz": 121}}}, "structure": {"cell": {"a": 4.876, "c": 5.161}, "sites": [["Sr", "1a", 0, 0, 0], ["Bi", "2e", 0, 0.5, 0.5], ["Sb", "1c", 0.5, 0.5, 0]], "relaxed_in": "r²SCAN+rVV10", "starting_structure": "a calculated one from the Alexandria database"}, "ground_state": {"method": "r²SCAN+rVV10", "program": "dft", "energy_above_hull_meV_per_atom": 89, "magnetic_order": "none"}, "notes_on_the_results": {"notes": ["Among the atoms of Bi, Vzz lies along 2 different directions.", "By Löwdin's projections, Bi's p orbital along the axis of Vzz holds 0.92 electrons, and the two across it 1.11 each on average. These counts move charge from anions to cations, so they compare only between sites with like neighbours, and to about 0.03 electron. In our tests an imbalance of under 0.2 electron followed the gradient poorly.", "At Sr and Sb, a coarser mesh of k-points may change the gradient by up to a quarter, or by 0.04 × 10²¹ V/m² where it is small."]}, "run_times": {"this_property": ["r²SCAN+rVV10 single point with electric field gradients, 2 runs (4 atoms, 800 eV cutoff): 18 s (3,168 k-points) and 31 s (8,192 k-points) on 16 vCPUs (AMD EPYC).", "r²SCAN+rVV10 single point (4 atoms, 1,764 k-points): 25 s on 4 vCPUs (AMD EPYC).", "Together these used 15 vCPU-minutes."]}}